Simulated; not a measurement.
{"formula": "V4Rh4Pt5", "space_group": "I4/m", "property": "plasma frequency and Fermi velocity", "method": {"name": "r²SCAN", "program": "The DFT code and BoltzTraP2 26.3.1", "known_error": "In our tests on 28 metals, its plasma frequencies missed the measured ones by 13% in the median and were mostly too high, most of all in the magnets Fe and FeSn, at 1.7 and 2.6 times the measured."}, "notes": ["BoltzTraP2 interpolated the bands from 6994 irreducible k-points. The sums over the Fermi surface are at 300 K, without spin–orbit coupling. The plasma frequency is Drude's, unscreened. All electrons are taken to have one mean free path λ, which isn't calculated. Correlations that make electrons heavier are left out.", "These are the figures of the magnetic order that is given, and can change much with that order.", "The remaining notes are on the crystal's structure and ground state.", "r²SCAN can give a metal moments that are too large, or that the real one lacks, and can choose the wrong order."], "caution": "The crystal's structure or ground state is in some doubt; see the notes after the results.", "structure": {"cell": {"a": 9.783, "c": 3.85}, "sites": [["V", "8h", 0.1453, 0.2406, 0], ["Rh", "8h", 0.0877, 0.6217, 0], ["Pt", "2a", 0, 0, 0], ["Pt", "8h", 0.306, 0.4514, 0]], "relaxed_in": "r²SCAN", "starting_structure": "a calculated one from the Alexandria database"}, "values": {"plasma_frequency_eV": 2.8, "rms_fermi_velocity_1e5_m_per_s": 2.41, "resistivity_times_mean_free_path_1e-16_ohm_m2": 16.2, "lowest_plasma_frequency_eV": 2.36, "highest_plasma_frequency_eV": 3.51, "resistivity_times_mean_free_path_along_best_axis_1e-16_ohm_m2": 10.5, "resistivity_times_mean_free_path_along_worst_axis_1e-16_ohm_m2": 22.0}, "ground_state": {"method": "r²SCAN", "program": "dft", "energy_above_hull_meV_per_atom": 70, "magnetic_order": "antiferromagnetic", "kind_of_order_is_decided_in_this_method": false}, "notes_on_the_results": {"notes": ["The plasma frequency is 2.36 eV in the ab plane and 3.51 along c, with a root mean square of 2.80. On their own k-mesh, these sums have 0.73 states per eV and atom at the Fermi level.", "The resistivity times λ is 22.0 × 10⁻¹⁶ Ω m² in the ab plane and 10.5 along c, with a harmonic mean of 16.2.", "The remaining notes are on the crystal's structure and ground state.", "The magnetic order is undecided, since the lowest states are too close to rank with confidence."]}, "run_times": {"this_property": ["r²SCAN single point with band energies, 30 runs (13 atoms, 768 k-points, spin-polarised): from 55 s (bands at 437 k-points) to 2.1 min (bands at 433 k-points) on 16 vCPUs, summing to 41 min.", "BoltzTraP2, band interpolation and Boltzmann transport, 4 runs (13 atoms, 18 bands): from 5 s (104 irreducible k-points) to 35 s (2,599 irreducible k-points) on 4 vCPUs (Intel Xeon), summing to 53 s.", "BoltzTraP2, band interpolation and Boltzmann transport (13 atoms, 18 bands, 6,994 irreducible k-points): 1.9 min on 32 vCPUs (AMD EPYC).", "Together these used 12 vCPU-hours."]}}